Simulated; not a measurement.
{"formula": "La4CuAu3", "space_group": "Pmm2", "property": "relaxed structure and formation energy", "method": {"name": "r²SCAN", "program": "our DFT code", "known_error": "On alloys and other crystals with few anions or none in our tests, it missed measured formation enthalpies by 0.05 eV per atom and volumes by 1.5% on average. Its competing phases and elements may have used any of our builds. Put on one zero, their energies agreed within 0.13 meV per atom in nine of ten, but about one magnetic run in fifty ended in another state."}, "notes": ["A learned potential took the relaxation's first steps, and DFT finished it. No distortion of lower symmetry was looked for, except any that an order of spins or orbitals brings, so the crystal may be unstable against one.", "The values with spin–orbit coupling rest on a further run, with no atom moved. All the others leave it out. In our tests on six compounds, our DFT code and VASP differed by 0.01 eV per atom on average in the coupling's effect on the formation energy.", "The hull is built from a list of measured and predicted phases of these elements, in the same method. Most of those were relaxed by a learned potential and then loosely by DFT, which in a few left the potential's cell as it was.", "In our tests the cohesive energies of 22 transition metals missed by 0.4 eV per atom on average, and a compound carries its elements' errors in proportion.", "The states at the Fermi level are averaged over about 0.1 eV.", "A label such as La1 counts that element's sites, in the structure's order.", "The formation energy is relative to double hcp La, fcc Cu and fcc Au.", "Our list of phases has no other structure of this formula, so none was compared."], "structure": {"cell": {"a": 3.985, "b": 4.759, "c": 11.465}, "sites": [["La", "1a", 0, 0, 0], ["La", "1b", 0, 0.5, 0.2752], ["La", "1c", 0.5, 0, 0.5076], ["La", "1d", 0.5, 0.5, 0.7728], ["Cu", "1a", 0, 0, 0.7162], ["Au", "1b", 0, 0.5, 0.5611], ["Au", "1c", 0.5, 0, 0.2261], ["Au", "1d", 0.5, 0.5, 0.0521]], "relaxed_in": "r²SCAN", "before_relaxation": {"source": "a calculated one from the Alexandria database", "space_group": "Pmm2", "cell": {"a": 3.997, "b": 4.804, "c": 11.464}, "sites": [["La", "1a", 0, 0, 0], ["La", "1b", 0, 0.5, 0.2774], ["La", "1c", 0.5, 0, 0.5087], ["La", "1d", 0.5, 0.5, 0.7756], ["Cu", "1a", 0, 0, 0.7182], ["Au", "1b", 0, 0.5, 0.563], ["Au", "1c", 0.5, 0, 0.2275], ["Au", "1d", 0.5, 0.5, 0.0541]]}}, "values": {"formation_energy_eV_per_atom": -0.706, "energy_above_hull_meV_per_atom": 11, "cohesive_energy_eV_per_atom": 4.44, "band_gap_eV": 0.0, "states_at_fermi_level_per_eV_per_atom": 0.64, "unenhanced_sommerfeld_coefficient_mJ_per_K2_per_mol_of_atoms": 1.51, "density_g_per_cm3": 9.24, "volume_Å3_per_atom": 27.18, "magnetic_order": "none", "formation_energy_with_spin_orbit_eV_per_atom": -0.73, "band_gap_with_spin_orbit_eV": 0.0, "states_at_fermi_level_with_spin_orbit_per_eV_per_atom": 0.65, "dimensions_of_bonding": 3, "is_polar": true, "nearest_neighbours_Å": {"Cu–Au": 2.97, "Au–Au": 3.11, "La–Cu": 3.11, "La–Au": 3.14}, "neighbours": {"La1": "6 Au (4 at 3.16 and 2 at 3.27 Å), 1 Cu at 3.25 Å and 8 La (2 at 3.95, 2 at 3.99 and 4 at 4.05 Å)", "La2": "7 Au (4 at 3.15, 2 at 3.24 and 1 at 3.28 Å) and 8 La (2 at 3.95, 2 at 3.99 and 4 at 4.09 Å)", "La3": "2 Cu at 3.11 Å, 5 Au (4 at 3.16 and 1 at 3.23 Å) and 8 La (2 at 3.86, 2 at 3.99 and 4 at 4.09 Å)", "La4": "3 Au (2 at 3.14 and 1 at 3.20 Å), 4 Cu at 3.17 Å and 8 La (2 at 3.86, 2 at 3.99 and 4 at 4.05 Å)", "Cu": "2 Au at 2.97 Å and 7 La (2 at 3.11, 4 at 3.17 and 1 at 3.25 Å)", "Au1": "2 Cu at 2.97 Å and 7 La (2 at 3.14, 4 at 3.16 and 1 at 3.28 Å)", "Au2 and Au3": "2 Au at 3.11 Å and 7 La at 3.15 to 3.27 Å"}, "shortest_distances_of_other_pairs_Å": {"Cu–Cu": 3.99}, "lowest_mixture_of_other_formulas": [{"formula": "LaAu", "space_group": "Cmcm", "share_of_atoms": 0.625, "formation_energy_eV_per_atom": -0.9, "structure_is_from": "the Materials Project"}, {"formula": "La2Au", "space_group": "Pnma", "share_of_atoms": 0.188, "formation_energy_eV_per_atom": -0.632, "structure_is_from": "the Materials Project"}, {"formula": "LaCu2", "space_group": "P6/mmm", "share_of_atoms": 0.188, "formation_energy_eV_per_atom": -0.195, "structure_is_from": "the Materials Project"}], "energy_above_that_mixture_meV_per_atom": 11}, "notes_on_the_results": {"notes": ["The relaxed crystal is itself among the listed phases, one from Alexandria.", "No lower state came from starting with parallel or opposed spins."]}, "run_times": {"relaxation_and_ground_state": ["The learned potential PET-MAD, first guess at the structure, which DFT may not use (8 atoms): 13 s on 4 vCPUs (AMD EPYC).", "Our DFT code, r²SCAN single point, 11 runs (8 atoms): from 17 s (180 k-points, light settings) to 51 s (180 k-points, spin-polarised, light settings) on 4 vCPUs (AMD EPYC), summing to 7.3 min.", "Our DFT code, r²SCAN relaxation (8 atoms, 168 k-points, 5 steps): 16 s on 16 vCPUs (AMD EPYC).", "Our DFT code, r²SCAN single point with band energies (8 atoms, 210 k-points, bands at 210 k-points): 17 s on 16 vCPUs (AMD EPYC).", "Our DFT code, r²SCAN single point with density of states (8 atoms, 96 k-points, 768-point k-mesh for the density of states): 17 s on 16 vCPUs (AMD EPYC).", "Our DFT code, r²SCAN+SOC single point with density of states (8 atoms, 96 k-points, 768-point k-mesh for the density of states): 44 s on 16 vCPUs (AMD EPYC).", "Together these used 55 vCPU-minutes."]}}